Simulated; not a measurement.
{"formula": "AcCo2O6", "space_group": "C2/m", "property": "Bader charges", "method": {"name": "r²SCAN+U (U = 2.3 eV on Co), with Bader's analysis of the density", "program": "our DFT code", "known_error": "In our tests on over 100 crystals, our DFT code's and VASP's mean charges of an element differed by 0.01 e in the median, and by about 0.3 e at most, in perchlorates, where our DFT code's match a calculation with all the electrons."}, "notes": ["Sites are numbered by element in the order of the structure's list, and are given only where an element's atoms differ by 0.05 e or more.", "A range is over the atoms of one site, which the magnetic order or its distortion makes unlike.", "A Bader charge is not an oxidation state: in a salt it's usually smaller, and in an alloy it also counts how the atoms share the space.", "Our own script averages the atoms' charges, and gives any maximum of the density on a bond between two like atoms of a non-metal or metalloid to those atoms.", "The values leave out spin–orbit coupling.", "The remaining notes are on the crystal's structure and ground state.", "In our tests on oxides, the gap in r²SCAN with a U missed measured ones by 0.5 eV on average, and was about as often too wide as too narrow.", "r²SCAN+U can choose the wrong magnetic order, or give one to a crystal that really has none.", "With a U, an order of the d orbitals can distort a crystal far more than it really does."], "values": {"mean_charges_e": {"Co": 1.74, "Ac": 2.43, "O": -0.99}, "charges_of_unlike_sites_e": {"Co": {"from": 1.71, "to": 1.78}}, "mean_basin_volumes_Å3": {"Co": 6.5, "Ac": 21.8, "O": 12.8}}, "structure": {"cell": {"a": 4.931, "b": 8.468, "c": 5.328, "beta": 90.83}, "sites": [["Co", "4g", 0, 0.3307, 0], ["Ac", "2c", 0, 0, 0.5], ["O", "4i", 0.3887, 0, 0.8051], ["O", "8j", 0.1948, 0.1959, 0.1982]], "relaxed_in": "r²SCAN+U (U = 2.3 eV on Co)", "starting_structure": "a calculated one from the Alexandria database"}, "ground_state": {"method": "r²SCAN+U", "program": "our DFT code", "energy_above_hull_meV_per_atom": 102, "magnetic_order": "antiferromagnetic"}, "notes_on_the_results": {"notes": ["The remaining notes are on the crystal's structure and ground state.", "The crystal's relaxation began in space group P-31m with 9 atoms in the primitive cell, and didn't keep that symmetry."]}, "run_times": {"this_property": ["Our DFT code, r²SCAN+U single point with Bader charges (18 atoms, 192 k-points, spin-polarised): 72 s on 16 vCPUs (Intel Xeon)."]}}